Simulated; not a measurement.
{"formula": "CsCe2Se6", "space_group": "Immm", "property": "Bader charges", "method": {"name": "r²SCAN+rVV10, with Bader's analysis of the density", "program": "our DFT code", "known_error": "In our tests on over 100 crystals, our DFT code's and VASP's mean charges of an element differed by 0.01 e in the median, and by about 0.3 e at most, in perchlorates, where our DFT code's match a calculation with all the electrons."}, "notes": ["Sites are numbered by element in the order of the structure's list, and are given only where an element's atoms differ by 0.05 e or more.", "A Bader charge is not an oxidation state: in a salt it's usually smaller, and in an alloy it also counts how the atoms share the space.", "Our own script averages the atoms' charges, and gives any maximum of the density on a bond between two like atoms of a non-metal or metalloid to those atoms.", "Electrons between the atoms, as in an electride, count as an atom's unless the density has a maximum there.", "The remaining notes are on the crystal's structure and ground state.", "r²SCAN leaves the 4f electron of trivalent Ce at the Fermi level, which can make an insulator a metal. A partly filled 4f shell has several states in r²SCAN, and a calculation can end in one that is up to 0.1 eV per atom above the lowest.", "r²SCAN+rVV10 can give a metal moments that are too large, or that the real one lacks, and can choose the wrong order."], "values": {"mean_charges_e": {"Cs": 0.8, "Ce": 1.82, "Se": -0.74}, "charges_of_unlike_sites_e": {"Se1": -1.06, "Se2": -0.58}, "mean_basin_volumes_Å3": {"Cs": 37.6, "Ce": 19.5, "Se": 32.5}}, "structure": {"cell": {"a": 4.229, "b": 5.733, "c": 22.79}, "sites": [["Cs", "2a", 0, 0, 0], ["Ce", "4j", 0.5, 0, 0.3124], ["Se", "4i", 0, 0, 0.2233], ["Se", "8l", 0, 0.2058, 0.3909]], "relaxed_in": "r²SCAN+rVV10", "starting_structure": "a calculated one, made by putting other elements into a structure from the Materials Project or the Crystallography Open Database and relaxing it with the learned potential PET-OMat"}, "ground_state": {"method": "r²SCAN+rVV10", "program": "our DFT code", "energy_above_hull_meV_per_atom": 0, "magnetic_order": "antiferromagnetic"}, "notes_on_the_results": {"notes": ["The remaining notes are on the crystal's structure and ground state.", "An estimate puts this formula's other structure higher. It rests on a stored DFT result in our DFT code's r²SCAN, shifted by a fit to the scale of our DFT code's r²SCAN+rVV10. Only the shift depends on a structure that a learned potential relaxed."]}, "run_times": {"this_property": ["Our DFT code, r²SCAN+rVV10 single point with Bader charges (18 atoms, 196 k-points, spin-polarised): 5.8 min on 16 vCPUs (Intel Xeon)."]}}